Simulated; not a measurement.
{"formula": "Zr3NiRhPdAl3", "space_group": "P-6", "property": "surface energy and work function", "of": {"face": "(1 1 -2 1)", "terminations": ["NiAl, with Zr at 0.50 Å beneath it as cut", "RhPd, with 2 Zr at 0.25 Å beneath it as cut"]}, "method": {"name": "r²SCAN on a slab", "program": "dft", "known_error": "In our r²SCAN tests, work functions were 0.2 eV too low on average and up to 0.7 (37 faces of 16 crystals), and five elements' mean surface energies within 21% of measurement; compounds' are untested."}, "notes": ["The slab has no spin, so any moment that Ni would take up at the face is left out.", "The surface stress is rough: in our test on one face of a metal, it went from 0.8 to 1.9 N/m with the mesh and the thickness.", "The slab's two sides differ, so its energy and stress are their means, and any pair of numbers is in the order of the terminations.", "The slab is bare and stoichiometric. A learned potential (PET-OMat) chose its cut and starting positions, from which r²SCAN relaxed it, with its middle held. A reconstruction may have been missed, and no other thickness was tried."], "values": {"mean_surface_energy_J_per_m2": 1.84, "work_function_eV": [4.29, 4.09], "mean_tensile_surface_stress_averaged_over_directions_N_per_m": 1.8, "outer_atoms_move_out_from_slab_middle_A": [{"Al": -0.21, "Ni": -0.4}, {"Pd": -0.08, "Rh": -0.13}]}, "structure": {"cell": {"a": 7.152, "c": 3.432}, "sites": [["Zr", "3j", 0.0091, 0.4053, 0], ["Ni", "1a", 0, 0, 0], ["Rh", "1d", "1/3", "2/3", 0.5], ["Pd", "1f", "2/3", "1/3", 0.5], ["Al", "3k", 0.2468, 0.2442, 0.5]], "relaxed_in": "r²SCAN", "starting_structure": "a calculated one from the Open Quantum Materials Database", "slab": {"atoms": 45, "thickness_A": 12.4, "surface_cell": {"a": 7.93, "b": 7.93, "gamma": 102.7}}}, "ground_state": {"method": "r²SCAN", "program": "dft", "energy_above_hull_meV_per_atom": 0, "magnetic_order": "none"}, "notes_on_the_results": {"notes": ["The cut breaks 14.7 Zr–Al (3.02 to 3.06 Å), 4.9 Ni–Al (2.46 Å), 4.9 Zr–Pd (2.82 Å), 4.9 Zr–Rh (2.74 Å), 4.9 Zr–Zr (3.43 Å), 1.6 Pd–Al (2.74 Å), 1.6 Rh–Al (2.76 Å) and 1.6 Zr–Ni (2.87 Å) bonds per nm², for the two new faces together."]}, "run_times": {"this_property": ["The learned potential PET-OMat, first guess at the structure, which DFT may not use (9 atoms): 8 s on 4 vCPUs (AMD EPYC).", "The learned potential PET-OMat, screening and relaxations of candidate slabs, 3 runs (at most 112 atoms): from 74 s (1 face) to 5.3 min (11 faces) on 16 vCPUs (AMD EPYC), summing to 7.9 min.", "r²SCAN relaxation in a fixed cell, 4 runs (cell with vacuum): from 79 s (27 atoms, 33 k-points, 6 steps) to 3.0 min (45 atoms, 25 k-points, 8 steps) on 16 vCPUs, summing to 7.5 min.", "r²SCAN single point, 8 runs: from 18 s (9 atoms, 1,408 k-points) to 2.4 min (45 atoms, 49 k-points, cell with vacuum) on 16 vCPUs, summing to 7.8 min.", "Together these used 6.2 vCPU-hours.", "These runs were for 4 cuts of its faces together."]}}